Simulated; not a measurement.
{"formula": "CaMn2(P2O7)2", "space_group": "P1", "property": "refractive index and optical absorption", "method": {"name": "r²SCAN+U by independent particles, moved to HSE06's gap, without excitons, local fields, phonons or spin–orbit coupling", "program": "dft", "known_error": "We have no test on magnets, and in our tests on 54 other crystals with direct gaps over 1.2 eV, it missed the refractive index measured below the gap by 3% on average."}, "notes": ["In a magnet one shift for all transitions is crude, and those within an ion's own shell, which colour many such crystals, are missing.", "The onsets share the error of HSE06's gap. In our tests on 44 magnetic insulators of 3d metals, HSE06 missed the measured gap, mostly an edge of absorption, by 0.7 eV on average, and was usually too wide.", "The remaining notes are on the crystal's structure and ground state.", "In our tests on oxides, the gap in r²SCAN with a U missed measured ones by 0.5 eV on average, and was about as often too wide as too narrow.", "r²SCAN+U can choose the wrong magnetic order, or give one to a crystal that really has none."], "caution": "The crystal's structure or ground state is in some doubt; see the notes after the results.", "structure": {"cell": {"a": 5.027, "b": 6.824, "c": 8.61, "alpha": 101.14, "beta": 103.92, "gamma": 105.01}, "sites": [["Ca", "1a", -0.0138, -0.0088, -0.0262], ["Mn", "1a", 0.3555, 0.6401, 0.8815], ["Mn", "1a", 0.9422, 0.1808, 0.607], ["P", "1a", 0.4122, 0.2599, 0.3917], ["P", "1a", 0.5339, 0.1966, 0.8733], ["P", "1a", 0.7941, 0.6548, 0.6303], ["P", "1a", 0.9198, 0.6081, 0.1222], ["O", "1a", 0.023, 0.5441, 0.6818], ["O", "1a", 0.0591, 0.6481, 0.2993], ["O", "1a", 0.1161, 0.683, 0.0162], ["O", "1a", 0.228, 0.2103, 0.5034], ["O", "1a", 0.2544, 0.2142, 0.2125], ["O", "1a", 0.2792, 0.2831, 0.8303], ["O", "1a", 0.4435, 0.9946, 0.9237], ["O", "1a", 0.5803, 0.5116, 0.4573], ["O", "1a", 0.6495, 0.1546, 0.4177], ["O", "1a", 0.6294, 0.6651, 0.7592], ["O", "1a", 0.6786, 0.7111, 0.076], ["O", "1a", 0.6953, 0.1694, 0.7487], ["O", "1a", 0.7646, 0.3567, 0.0387], ["O", "1a", 0.9321, 0.8744, 0.6257]], "relaxed_in": "r²SCAN+U (U = 1.7 eV on Mn)", "starting_structure": "a calculated one from the Materials Project"}, "values": {"refractive_index_at_long_wavelengths": 1.75, "electronic_permittivity": 3.05, "refractive_index_at_589_nm": 1.81, "refractive_index_at_589_nm_by_polarisation": {"nearly perpendicular to the ac plane": 1.64, "at 29° from c": 1.81, "at 43° from a": 1.95}, "birefringence_at_long_wavelengths": 0.229, "birefringence_at_589_nm": 0.309, "abbe_number": 13, "onset_of_direct_absorption_at_1_per_μm_eV": 3.05, "onset_above_band_gap_eV": 0.0, "onset_of_direct_absorption_at_10_per_μm_eV": 3.33, "direct_absorption_at_589_nm_per_μm": 0, "efficiency_of_an_ideal_solar_cell_0.5_μm_thick_by_direct_absorption_percent": 4.0}, "ground_state": {"method": "r²SCAN+U", "program": "dft", "energy_above_hull_meV_per_atom": 86, "magnetic_order": "antiferromagnetic"}, "notes_on_the_results": {"notes": ["Every transition is moved up by 1.39 eV, which makes the least direct gap 3.05 eV, as in HSE06. That is also its band gap.", "The transition across r²SCAN+U's least direct gap is weak: its Kane energy 2|p|²/m is 0.11 eV, as a mean over polarisations. No transition at that point up to 3.0 eV higher has a mean Kane energy of 1 eV.", "Some polarisation reaches 1 per μm at 3.05 eV, and at 3.33 eV all of them do, a spread of 0.28 eV. The first polarisation lies at 45° from a and the last at 26° from b, 85° apart.", "Up to 10 eV, the mean ε₂, smoothed by 0.1 eV, has 5 peaks, of which the lowest in energy and the most prominent are 1.6 at 3.5 eV, 1.0 at 5.3 eV, 1.3 at 6.2 eV and 1.3 at 6.8 eV.", "Sunlight (AM1.5G) offers 1.6 mA/cm² above the band gap of 3.05 eV, of which a film 500 nm thick on a mirror, with no reflection at its front, absorbs 1.6. With only the radiative loss of a perfect absorber with that gap, a film's efficiency would be 4.0%.", "The remaining notes are on the crystal's structure and ground state.", "Another structure of this formula, one from the Materials Project in space group P1 too but with its atoms arranged differently, lies 58 meV per atom below the crystal."]}, "run_times": {"this_property": ["HSE06 single point with band energies (42 atoms, 24 k-points, bands at 4 k-points, spin-polarised): 88 s on 32 vCPUs (AMD EPYC).", "r²SCAN+U single point with independent-particle optics (42 atoms, 84 k-points, 292 bands, k·p interpolation between the k-points, spin-polarised): 8.1 min on 16 vCPUs (Intel Xeon).", "r²SCAN+U single point with independent-particle optics (42 atoms, 84 k-points, 1 k-point for the optics, 88 empty bands, spin-polarised): 5.8 min on 16 vCPUs (Intel Xeon).", "Together these used 4.5 vCPU-hours."]}}